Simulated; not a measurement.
{"formula": "Ti4MoSe4", "space_group": "I4/m", "property": "relaxed structure and formation energy", "method": {"name": "r²SCAN", "program": "dft", "known_error": "On compounds other than oxides and halides in our tests, it missed measured formation enthalpies by 0.06 eV per atom and volumes by 1.6% on average. Its competing phases and elements may have used any of our builds. Put on one zero, their energies agreed within 0.13 meV per atom in nine of ten, but about one magnetic run in fifty ended in another state."}, "notes": ["A learned potential took the relaxation's first steps, and DFT finished it. No distortion of lower symmetry was looked for, except any that an order of spins or orbitals brings, so the crystal may be unstable against one.", "The hull is built from a list of measured and predicted phases of these elements, in the same method. Most of those were relaxed by a learned potential and then loosely by DFT, which in a few left the potential's cell as it was.", "In our tests the cohesive energies of 22 transition metals missed by 0.4 eV per atom on average, and a compound carries its elements' errors in proportion.", "The states at the Fermi level are averaged over about 0.1 eV.", "The formation energy is relative to ω-Ti (lower in r²SCAN than its usual form), bcc Mo and trigonal Se.", "Our list of phases has no other structure of this formula, so none was compared."], "structure": {"cell": {"a": 9.635, "c": 3.483}, "sites": [["Ti", "8h", 0.3098, 0.379, 0], ["Mo", "2a", 0, 0, 0], ["Se", "8h", 0.0604, 0.2752, 0]], "relaxed_in": "r²SCAN", "before_relaxation": {"source": "a calculated one, made by putting other elements into a structure from the Materials Project or the Crystallography Open Database and relaxing it with the learned potential PET-OMat", "space_group": "I4/m", "cell": {"a": 9.666, "c": 3.488}, "sites": [["Ti", "8h", 0.3089, 0.3784, 0], ["Mo", "2a", 0, 0, 0], ["Se", "8h", 0.0604, 0.2763, 0]]}}, "values": {"formation_energy_eV_per_atom": -1.12, "energy_above_hull_meV_per_atom": 20, "cohesive_energy_eV_per_atom": 4.95, "band_gap_eV": 0.0, "states_at_fermi_level_per_eV_per_atom": 0.44, "unenhanced_sommerfeld_coefficient_mJ_per_K2_per_mol_of_atoms": 1.05, "density_g_per_cm3": 6.2, "volume_Å3_per_atom": 17.97, "magnetic_order": "none", "dimensions_of_bonding": 3, "is_polar": false, "nearest_neighbours_Å": {"Ti–Se": 2.6, "Mo–Se": 2.71}, "neighbours": {"Ti": "5 Se (3 at 2.60 and 2 at 2.61 Å), 2 Mo at 2.78 Å and 6 Ti (2 at 3.07, 2 at 3.25 and 2 at 3.48 Å)", "Mo": "4 Se at 2.71 Å and 8 Ti at 2.78 Å", "Se": "5 Ti (3 at 2.60 and 2 at 2.61 Å) and 1 Mo at 2.71 Å"}, "shortest_distances_of_other_pairs_Å": {"Mo–Mo": 3.48}, "lowest_mixture_of_other_formulas": [{"formula": "TiSe", "space_group": "P-6m2", "share_of_atoms": 0.778, "formation_energy_eV_per_atom": -1.281, "structure_is_by_analogy": true}, {"formula": "TiMo8", "space_group": "I4/mmm", "share_of_atoms": 0.125, "formation_energy_eV_per_atom": -0.084, "structure_is_from": "OQMD"}, {"formula": "Ti3Se4", "space_group": "P6_3/m", "share_of_atoms": 0.097, "formation_energy_eV_per_atom": -1.366, "structure_is_from": "the Materials Project"}], "energy_above_that_mixture_meV_per_atom": 20}, "notes_on_the_results": {"notes": ["Through its 5 Se, Ti shares edges with 6 Ti and 2 Mo, and corners with 8 Ti (Ti–Se–Ti 126 to 138°) and 1 Mo. Through its 4 Se, Mo shares edges with 8 Ti, and corners with 4 Ti.", "No lower state came from starting with parallel or opposed spins."]}, "run_times": {"relaxation_and_ground_state": ["The learned potential PET-MAD, first guess at the structure, which DFT may not use (9 atoms): 9 s on 4 vCPUs (AMD EPYC).", "r²SCAN single point, 8 runs (9 atoms): from 6 s (81 k-points, spin-polarised) to 25 s (192 k-points, spin-polarised, light settings) on 4 vCPUs (Intel Xeon), summing to 2.0 min.", "r²SCAN single point, 3 runs (18 atoms, 96 k-points, spin-polarised, light settings): 9 to 19 s each on 16 vCPUs (AMD EPYC), summing to 45 s.", "r²SCAN relaxation (9 atoms, 324 k-points, 6 steps): 34 s on 4 vCPUs (Intel Xeon Platinum 8259CL).", "r²SCAN single point with band energies (9 atoms, 324 k-points, bands at 180 k-points): 26 s on 4 vCPUs (Intel Xeon Platinum 8488C).", "Together these used 25 vCPU-minutes."]}}